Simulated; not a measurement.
{"reaction": "MoCpMe(CO)3 + SiH4 → MoCpH(CO)3 + SiH3Me", "what": "Exchange of Me in tricarbonyl(cyclopentadienyl)(methyl)molybdenum with SiH4, giving the hydride and SiH3–Me, in the gas", "ligands": {"Cp": "cyclopentadienyl", "Me": "methyl", "CO": "carbonyl"}, "about": "Each species is calculated as one uncharged molecule in vacuum, in its lowest form found, whatever its form in a real solid, liquid or vapour. Molecules are chosen to fill series, and some have never been made.", "series": ["Exchange of Me in MoCpMe(CO)3 with a co-reactant, in the gas"], "method": {"program": "The DFT code, in Gaussian basis sets, with all electrons and scalar relativity (X2C).", "structures": "Shapes, conformers and spins were searched with the learned potential OrbMol-v2. The lowest few of each spin were then relaxed in PBE0-D3(BJ), which also gave the harmonic vibrations. That used x2c-TZVPPall on C and H, and the energies' basis on other atoms.", "energies": "Single points on those structures, each with a search for lower electronic states, in x2c-TZVPPall (quadruple zeta from K on) with added diffuse functions, and with no counterpoise correction. Open shells are unrestricted, and so is a singlet where that lowers it. Each species has the spin that is lowest in ωB97M-V, which is the main method. ωB97M(2) is a double hybrid. Its second-order term can fail badly for a partly filled d shell, above all in the first row.", "CCSD(T)": "On restricted Hartree–Fock orbitals, in x2c-TZVPPall, plus MP2's change on going to x2c-QZVPPall with added diffuse functions. Hf to Hg instead have cc-pwCVTZ-PP and cc-pwCVQZ-PP, with core potentials. The valence is correlated, with any shells just under it, and the rest is frozen. It isn't extrapolated to a complete basis.", "thermal_terms": "An ideal gas at 1 bar, of rigid rotors with PBE0-D3(BJ)'s unscaled harmonic vibrations. The entropy of modes under about 100 cm⁻¹ is damped by Grimme's formula. Only one conformer counts, so entropies and free energies of floppy molecules are rough. All the methods share these terms, and the spin–orbit shift.", "charges_and_bond_orders": "Intrinsic charges and spin populations come from the DFT code's own form of intrinsic atomic orbitals, and bond orders are Wiberg–Mayer indices in similar orbitals.", "spin_orbit_coupling": "Its shift is that of self-consistent two-component PBE0, in a triple-zeta basis with spin–orbit core potentials on heavy atoms. A light degenerate radical has its first-order lowering instead, and a free F, Cl or Br atom has its hydride's shift plus that lowering (an atom's from the DFT code's built-in PBE atom)."}, "check_against_measurements": "This reaction counts as unchecked, as the check had too few cases like it. On 30 measured exchange enthalpies (nearly all the mean, per ligand, of replacing all of a centre's halides, methyls or hydrides with HF or water), ωB97M-V is off by a mean of 5 kJ/mol (11%), and passes the marks that were set beforehand.", "check_of_the_search": "Of 139 random reactions that were searched again, with 2.5 times the effort and other random starts, 0 of 263 species and 2 of 32 saddles came out over 4 kJ/mol lower. The largest fall in a barrier was 41 kJ/mol (13%). The reaction enthalpies moved by a mean of 0.1 kJ/mol (0.04%). That leaves out 1 whose repeat hadn't ended.", "products_less_reactants": {"enthalpy_at_298_K_kJ_per_mol": {"ωB97M-V": -78.2, "PBE0-D3(BJ)": -81.9, "r²SCAN-D4": -77.3, "ωB97M(2)": -72.7, "CCSD(T)": -71.3}, "agreement": "The 5 values agree on its sign. They span 11 kJ/mol, or 14% of ωB97M-V's.", "its_parts_kJ_per_mol": {"ωB97M-V electronic energy": -76.8, "spin–orbit shift": 0.0, "PBE0-D3(BJ) zero-point energy": 0.2, "heating to 298 K": -1.7}, "PBE0-D3(BJ)_entropy_at_298_K_J_per_mol_K": 29, "ωB97M-V_Gibbs_energy_at_1_bar_kJ_per_mol": {"298 K": -87, "500 K": -93, "700 K": -99}, "D3(BJ)_dispersion's_part_of_PBE0's_value_kJ_per_mol": 7.1}, "barrier": {"path": "One step, in the reactant's spin, in which one molecule of silane passes a hydrogen to the centre and takes the ligand, through a four-membered ring. No other mechanism was searched, and one may be faster. Oxidative addition followed by reductive elimination, a common path on a centre with d electrons to spare, wasn't searched.", "search": "It's the lowest found in 24 tries with the learned potential OrbMol-v2, refined in PBE0-D3(BJ). Only the potential's own saddle, which lies close by, was followed downhill to both sides.", "check_against_measurements": "This kind of step is unchecked, as the check had no such case. A check on 9 measured activation energies (of β-hydride elimination from alkyls of B, Al and Ga, and of the decay of SiH4, Si2H6 and GeH4) missed its marks, as only 5 gave a saddle in PBE0. With ωB97M-V added for such saddles, 9 of the same cases give one, and ωB97M-V is off by a mean of 10 kJ/mol (6.3%), and most on Si2H6, whose saddle lies under its products. Its changes between like molecules are 83% off, and too few are clear for a verdict.", "from_the_separate_reactants_to_the_saddle_without_tunnelling": {"enthalpy_at_298_K_kJ_per_mol": {"ωB97M-V": 198.5, "PBE0-D3(BJ)": 180.9, "r²SCAN-D4": 181.4, "ωB97M(2)": 204.6, "CCSD(T)": 203.2}, "agreement": "The 5 values agree on its sign. They span 24 kJ/mol, or 12% of ωB97M-V's.", "its_parts_kJ_per_mol": {"ωB97M-V electronic energy": 200.0, "spin–orbit shift": -0.1, "PBE0-D3(BJ) zero-point energy": 1.3, "heating to 298 K": -2.7}, "PBE0-D3(BJ)_entropy_at_298_K_J_per_mol_K": -146, "ωB97M-V_Gibbs_energy_at_1_bar_kJ_per_mol": {"298 K": 242, "500 K": 273, "700 K": 304}, "D3(BJ)_dispersion's_part_of_PBE0's_value_kJ_per_mol": -20.7}, "saddle_in_PBE0-D3(BJ)": {"imaginary_wavenumber_cm⁻¹": 157, "breaking": [{"bond": "Si–H", "length_Å": 1.952, "order": 0.19}, {"bond": "Mo–C", "length_Å": 2.361, "order": 0.33}], "forming": [{"bond": "Mo–H", "length_Å": 1.725, "order": 0.5}, {"bond": "C–Si", "length_Å": 2.032, "order": 0.67}], "moving_hydrogen's_intrinsic_charge_e": -0.08, "centre's_intrinsic_charge_e": 0.48, "atoms_Å": "Mo 0.000 0.000 0.000; C 0.188 1.619 1.644; C -1.106 1.625 2.274; C -1.982 2.381 1.513; C -1.281 2.828 0.377; C 0.058 2.398 0.450; H 1.113 1.470 2.183; H -1.343 1.099 3.188; H -3.040 2.499 1.690; H -1.701 3.415 -0.429; H 0.870 2.793 -0.142; C -0.285 0.080 -2.342; H -1.090 -0.287 -2.985; H 0.482 0.539 -2.958; H -0.789 0.891 -1.780; C -2.012 -0.296 0.322; O -3.107 -0.562 0.470; C 1.981 0.195 -0.305; O 3.112 0.265 -0.450; C 0.607 -1.301 1.341; O 0.979 -2.079 2.089; Si 0.404 -1.817 -2.102; H -0.322 -1.668 -0.296; H -0.759 -2.737 -2.170; H 1.557 -2.462 -1.421; H 0.911 -1.740 -3.512"}}, "rates": {"method": "Transition-state theory for this one path, with no tunnelling or recrossing, for a free precursor molecule in 100 Pa of the co-reactant. It's capped where the step or its reverse would outrun the collisions of hard spheres 5 Å across. Oxidative addition followed by reductive elimination, a common path on a centre with d electrons to spare, wasn't searched. It's the forward rate alone, in the high-pressure limit, so a small molecule at a reactor's pressure can be far slower, and a surface far faster. The rates aren't checked against measurements, and an error of 10 kJ/mol changes one 8-fold at 300 °C. The methods share their entropies, whose error can be tenfold too, and isn't in the spread.", "200 °C": {"log10_of_the_rate_per_s": {"ωB97M-V": -19.7, "PBE0-D3(BJ)": -17.7, "r²SCAN-D4": -17.8, "ωB97M(2)": -20.4, "CCSD(T)": -20.2}, "spread_across_methods_in_powers_of_ten": 2.6, "in_ωB97M-V": {"set_by": "the saddle", "ΔH_kJ_per_mol": 199, "log10_of_the_prefactor_of_exp(−ΔH/RT)_per_s": 2.3}}, "300 °C": {"log10_of_the_rate_per_s": {"ωB97M-V": -15.8, "PBE0-D3(BJ)": -14.2, "r²SCAN-D4": -14.3, "ωB97M(2)": -16.4, "CCSD(T)": -16.3}, "spread_across_methods_in_powers_of_ten": 2.2, "in_ωB97M-V": {"set_by": "the saddle", "ΔH_kJ_per_mol": 200, "log10_of_the_prefactor_of_exp(−ΔH/RT)_per_s": 2.4}}, "400 °C": {"log10_of_the_rate_per_s": {"ωB97M-V": -13.1, "PBE0-D3(BJ)": -11.7, "r²SCAN-D4": -11.8, "ωB97M(2)": -13.6, "CCSD(T)": -13.5}, "spread_across_methods_in_powers_of_ten": 1.8, "in_ωB97M-V": {"set_by": "the saddle", "ΔH_kJ_per_mol": 201, "log10_of_the_prefactor_of_exp(−ΔH/RT)_per_s": 2.5}}}, "species": [{"species": "MoCpMe(CO)3", "name": "tricarbonyl(cyclopentadienyl)(methyl)molybdenum", "formula": "C9H8MoO3", "spin": "singlet", "spins_tried": ["singlet", "triplet", "quintet"], "starts_relaxed": {"by the learned potential": 38, "by DFT, until clearly higher": 3}, "in_PBE0-D3(BJ)": {"bonds_to_the_centre": [{"ligand": "Cp", "count": 1, "binds": "by 5 of its 5 possible donor atoms", "distances_Å": {"Mo–C": [2.318, 2.318, 2.355, 2.355, 2.376]}, "sum_of_those_bonds'_orders": 1.21, "ligand's_intrinsic_charge_e": -0.23}, {"ligand": "Me", "count": 1, "distances_Å": {"Mo–C": 2.298}, "bond_order": 0.63, "relaxed_force_constant_N_per_m": 142, "ligand's_intrinsic_charge_e": -0.2}, {"ligand": "CO", "count": 3, "distances_Å": {"Mo–C": 1.971}, "bond_order": 0.99, "relaxed_force_constant_N_per_m": 280, "ligand's_intrinsic_charge_e": -0.05}], "angles_degrees": {"C–Mo–C": [72, 78, 104, 131], "C–Mo–Cp": [111, 119, 127]}, "centre's_charge_e": {"intrinsic": 0.58, "Bader": 1.39}, "dipole_moment_D": 3.94, "highest_filled_level_eV": -6.41, "orbital_gap_eV": 5.11, "zero_point_energy_kJ_per_mol": 386.9, "entropy_at_298_K_J_per_mol_K": 474, "strongest_harmonic_infrared_bands_[cm⁻¹,km/mol]": [[518, 63], [592, 62], [830, 67], [2047, 2094], [2121, 751]], "atoms_Å": "Mo 0.000 0.000 0.000; C 0.815 1.625 1.439; C -0.541 1.373 1.788; C -1.356 1.792 0.707; C -0.506 2.301 -0.302; C 0.832 2.199 0.143; H 1.677 1.439 2.060; H -0.890 0.962 2.722; H -2.433 1.746 0.666; H -0.824 2.685 -1.258; H 1.707 2.515 -0.402; C -0.572 -0.023 -2.226; H -0.513 -0.998 -2.702; H 0.099 0.661 -2.746; H -1.595 0.344 -2.308; C -1.451 -1.312 -0.243; O -2.319 -2.043 -0.388; C 1.515 -0.756 -1.009; O 2.403 -1.158 -1.608; C 0.582 -1.460 1.192; O 0.919 -2.311 1.881"}}, {"species": "SiH4", "name": "silane", "formula": "H4Si", "smiles": "[SiH4]", "spin": "singlet"}, {"species": "MoCpH(CO)3", "name": "tricarbonyl(cyclopentadienyl)hydridomolybdenum", "formula": "C8H6MoO3", "spin": "singlet", "spins_tried": ["singlet", "triplet", "quintet"], "starts_relaxed": {"by the learned potential": 38, "by DFT, until clearly higher": 3}, "in_PBE0-D3(BJ)": {"bonds_to_the_centre": [{"ligand": "Cp", "count": 1, "binds": "by 5 of its 5 possible donor atoms", "distances_Å": {"Mo–C": [2.329, 2.334, 2.355, 2.358, 2.377]}, "sum_of_those_bonds'_orders": 1.15, "ligand's_intrinsic_charge_e": -0.25}, {"ligand": "H", "count": 1, "distances_Å": {"Mo–H": 1.7}, "bond_order": 0.58, "relaxed_force_constant_N_per_m": 206, "ligand's_intrinsic_charge_e": -0.04}, {"ligand": "CO", "count": 2, "distances_Å": {"Mo–C": 1.963}, "bond_order": 1.03, "relaxed_force_constant_N_per_m": 302, "ligand's_intrinsic_charge_e": -0.06}, {"ligand": "CO", "count": 1, "distances_Å": {"Mo–C": 1.976}, "bond_order": 1.03, "relaxed_force_constant_N_per_m": 277, "ligand's_intrinsic_charge_e": -0.06}], "angles_degrees": {"C–Mo–C": [80, 104], "C–Mo–Cp": [124, 126], "C–Mo–H": [64, 65, 120], "Cp–Mo–H": [117]}, "centre's_charge_e": {"intrinsic": 0.47, "Bader": 1.33}, "dipole_moment_D": 4.08, "highest_filled_level_eV": -6.6, "orbital_gap_eV": 5.54, "zero_point_energy_kJ_per_mol": 308.8, "entropy_at_298_K_J_per_mol_K": 453, "strongest_harmonic_infrared_bands_[cm⁻¹,km/mol]": [[598, 46], [691, 48], [827, 51], [2051, 2179], [2126, 740]], "atoms_Å": "Mo 0.000 0.000 0.000; C 1.655 1.348 0.942; C 0.992 0.700 2.018; C 1.233 -0.688 1.913; C 2.035 -0.909 0.769; C 2.297 0.348 0.166; H 1.689 2.411 0.764; H 0.416 1.184 2.790; H 0.863 -1.447 2.584; H 2.391 -1.866 0.421; H 2.902 0.514 -0.711; H 0.048 -1.159 -1.243; C -0.200 0.723 -1.814; O -0.280 1.140 -2.878; C -1.625 1.097 0.245; O -2.571 1.728 0.379; C -1.356 -1.423 0.094; O -2.114 -2.279 0.153"}}, {"species": "SiH3Me", "name": "methylsilane", "formula": "CH6Si", "spin": "singlet", "starts_relaxed": {"by the learned potential": 16, "by DFT, until clearly higher": 3}, "in_PBE0-D3(BJ)": {"bonds_to_the_centre": [{"ligand": "H", "count": 3, "distances_Å": {"Si–H": 1.487}, "bond_order": 0.96, "relaxed_force_constant_N_per_m": 280, "ligand's_intrinsic_charge_e": -0.13}, {"ligand": "Me", "count": 1, "distances_Å": {"Si–C": 1.87}, "bond_order": 0.95, "relaxed_force_constant_N_per_m": 289, "ligand's_intrinsic_charge_e": -0.27}], "angles_degrees": {"C–Si–H": [111], "H–Si–H": [108]}, "centre's_charge_e": {"intrinsic": 0.65, "Bader": 2.72}, "dipole_moment_D": 0.82, "highest_filled_level_eV": -9.23, "orbital_gap_eV": 9.03, "zero_point_energy_kJ_per_mol": 159.6, "entropy_at_298_K_J_per_mol_K": 255, "strongest_harmonic_infrared_bands_[cm⁻¹,km/mol]": [[515, 17], [880, 124], [934, 200], [951, 71], [2213, 326]], "atoms_Å": "Si 0.000 0.000 0.000; H 0.834 -1.147 -0.449; H -0.952 0.337 -1.092; H -0.787 -0.435 1.185; C 1.072 1.473 0.422; H 1.771 1.227 1.223; H 1.650 1.793 -0.446; H 0.460 2.315 0.752"}}], "run_times": ["search over shapes, conformers and spins, with the learned potential OrbMol-v2, 4 runs (5 to 21 atoms): 10 to 168 s each on 4 vCPUs (AMD EPYC).", "PBE0-D3(BJ) relaxations and vibrations, in the DFT code (21 atoms): 324 s on 16 vCPUs (AMD EPYC).", "single points in four functionals, with PBE0's charges and bond orders, in the DFT code, 2 runs (21 to 26 atoms): 127 to 348 s each on 16 vCPUs (AMD EPYC).", "PBE0-D3(BJ) relaxations and vibrations, in the DFT code, 2 runs (5 to 8 atoms): 10 to 16 s each on 4 vCPUs (AMD EPYC).", "single points in four functionals, with PBE0's charges and bond orders, in the DFT code, 2 runs (5 to 8 atoms): 12 to 23 s each on 4 vCPUs (AMD EPYC).", "PBE0-D3(BJ) relaxations and vibrations, in the DFT code (18 atoms): 489 s on 8 vCPUs (AMD EPYC).", "single points in four functionals, with PBE0's charges and bond orders, in the DFT code (18 atoms): 162 s on 8 vCPUs (AMD EPYC).", "PBE0 single points without and with spin–orbit coupling, in the DFT code, 3 runs (18 to 26 atoms): 15 to 54 s each on 8 vCPUs (AMD EPYC).", "CCSD(T) in a triple-zeta basis, and MP2 in a quadruple-zeta one, in the DFT code, 2 runs (21 to 26 atoms): 34 to 81 s each on one H200.", "PBE0 single points without and with spin–orbit coupling, in the DFT code, 2 runs (5 to 8 atoms): 2 to 3 s each on 4 vCPUs (AMD EPYC).", "CCSD(T) in a triple-zeta basis, and MP2 in a quadruple-zeta one, in the DFT code (5 atoms): 5 s on 4 vCPUs (AMD EPYC).", "CCSD(T) in a triple-zeta basis, and MP2 in a quadruple-zeta one, in the DFT code (18 atoms): 23 s on one H100.", "CCSD(T) in a triple-zeta basis, and MP2 in a quadruple-zeta one, in the DFT code (8 atoms): 5 s on 8 vCPUs (AMD EPYC).", "search for the saddle point, with the learned potential OrbMol-v2 (26 atoms): 1,056 s on 4 vCPUs (AMD EPYC).", "PBE0-D3(BJ) saddle search and vibrations, in the DFT code (26 atoms): 218 s on 16 vCPUs (AMD EPYC)."]}